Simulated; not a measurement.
{"fragment": "cyclo[CH2CHCHCHCHCH]", "formula": "C6H7", "face": "Mo(110)", "about": "Part of a network of reactions for the thermal atomic layer deposition of Mo on itself. The slab was cut from the crystal at rev-vdW-DF2's lattice (a = 3.149 Å), and is 6.7 Å thick, with its lowest 50% of atoms held. In rev-vdW-DF2's tests of this slab with Cl, CO and an adatom, a finer k-mesh than the energies' moved an energy of adsorption by up to 0.03 eV (1.5%), a wider cell (where the site was the same) by 0.02 eV (0.8%), and more held layers by 0.02 eV (0.9%), where the percentages are of those energies' mean size. ", "method": "Plane-wave PAW DFT. rev-vdW-DF2 made the structures and vibrations, from starts that learned potentials proposed, and r²SCAN+rVV10, optB88-vdW and RPBE are single points on those structures. optB88-vdW is close kin to rev-vdW-DF2, so their agreement shows little, and RPBE has no dispersion, so it binds large fragments too weakly. A star marks what is adsorbed. Each fragment is alone in its cell on a clean face, where a film that grows is crowded and rough. Energies are electronic, with no zero-point energy unless they say so. The slab is Mo64, with its lowest 32 atoms held, in a cell of 1.12 nm² by 25 Å, with a dipole correction. Its k-mesh is 2×2 shifted for structures and 3×3 for energies, which are extrapolated from a Gaussian smearing of 0.2 eV. Each energy had a search for lower electronic states. rev-vdW-DF2's also tested for a magnet, and the other methods have spin only where it found one. Free molecules and solids were relaxed in rev-vdW-DF2 too, in cells and meshes of their own, and each method has one cutoff for them and the slab. Atoms count as bonded within 1.22 times the sum of their covalent radii plus 0.1 Å, and hollows of different stacking aren't told apart. Wavenumbers are with the slab held still, so by the reduced mass the stretch of a bond to one of its atoms is too low, by up to about half where that atom is much the lighter.", "search": "The learned potential PET-MAD relaxed 64 starts, which were made by docking it at random sites. It then tried 32 changes to the lowest. Another learned potential relaxed 96 more starts. DFT relaxed 5 of the proposed structures.", "known_errors": ["Against 9 binding energies of H, O and small molecules on Ru, Rh and Ir, derived from measurements, the mean absolute error was 0.33 eV (29% of the mean size) in rev-vdW-DF2, 0.49 (43%) in r²SCAN+rVV10, 0.33 (29%) in optB88-vdW and 0.29 (25%) in RPBE. In rev-vdW-DF2, all of them were too strong. RPBE's error is mostly that of NH₃ and two alkanes, which it binds too weakly or not at all. In rev-vdW-DF2, 7 differences between them of over 0.2 eV (0.61 on average) were 25% off, and 100% had the right sign. So rev-vdW-DF2 missed our pass mark (0.2 eV and 25%, with differences under 50% off and 85% right in sign). Trends between faces are barely tested. No measured case had a halogen, a precursor or a large ligand, or was on Mo or a compound.", "A random 75 early fragments were searched again, about three times as hard and from another seed. In rev-vdW-DF2 that found a state over 0.1 eV lower (3% of a mean formation energy) in 6 of them, by at most 0.8 eV. The larger ones among them had had about 50 to 65 starts on PET-MAD, where later ones have 112."], "first_starts_that_became_something_else_on_PET-MAD": {"cyclo[CCHCH2CHCHCH]* + H*": 2, "cyclo[CCHCHCH2CHCH]* + H*": 1, "[C]1[CH][CH]2[CH2][CH]2[CH]1* + H*": 1}, "formation_energy_eV": {"reaction": "6 CH4(g) → cyclo[CH2CHCHCHCHCH]* + 8.5 H2(g)", "rev-vdW-DF2": 3.98, "r²SCAN+rVV10": 4.53, "optB88-vdW": 4.15, "RPBE": 6.31, "range": "2.33 eV, 49% of their mean size (0.55 eV without RPBE)", "signs": "agree"}, "in_rev-vdW-DF2": {"bonded": "C to 2 Mo (×3); C to 1 Mo (×3); H to 1 Mo", "bonds_to_the_slab_Å": {"C1–Mo(s)": [2.56, 2.68], "C3–Mo(s)": [2.18], "C5–Mo(s)": [2.42, 2.46], "C7–Mo(s)": [2.36], "H8–Mo(s)": [2.01], "C10–Mo(s)": [2.45, 2.47], "C12–Mo(s)": [2.2]}, "own_bonds_Å": {"C1–C3": 1.45, "C3–C5": 1.47, "C5–C7": 1.51, "C7–H8": 1.17, "C7–C10": 1.52, "C1–C12": 1.43, "C10–C12": 1.46}, "bader_charge_e": -1.02, "bader_charges_e": {"C1": -0.17, "C3": -0.2, "C5": -0.28, "C7": -0.07, "C10": -0.3, "C12": -0.18}, "work_function_eV": {"clean": 4.84, "with_it": 4.01}, "d_band_centre_of_the_bonded_atoms_when_clean_eV": -0.21, "largest_move_of_a_slab_atom_Å": 0.14, "wavenumbers_cm-1": "88 141 155 225 291 305 340 501 512 527 576 656 682 779 802 848 868 896 915 951 1001 1034 1046 1063 1096 1190 1236 1291 1305 1344 1376 1539 2177 2795 2883 2948 2997 3064 3075", "poses_and_their_eV_above_it_on_the_structures_mesh": [["C to 2 Mo (×3); C to 1 Mo (×3); H to 1 Mo", 0.0], ["C to 2 Mo (×2); C to 1 Mo (×4); H to 1 Mo", 0.06], ["C to 1 Mo (×3); C to 2 Mo (×2); H to 1 Mo", 0.11], ["C to 1 Mo (×3); C to 2 Mo; C to 3 Mo", 0.22], ["C to 1 Mo (×2); C to 2 Mo (×4); H to 1 Mo", 0.22]], "structure_Å": "C1 0.00 0.00 2.28; H2 0.97 0.41 2.61; C3 -0.13 -1.45 2.30; H4 0.62 -2.03 2.84; C5 -1.47 -2.02 2.08; H6 -1.57 -3.05 2.47; C7 -2.65 -1.14 2.37; H8 -3.63 -1.55 1.88; H9 -2.98 -1.24 3.43; C10 -2.44 0.32 1.98; H11 -3.29 0.97 2.28; C12 -1.13 0.88 2.31; H13 -1.04 1.87 2.75; Mo(s) -0.02 -1.60 0.13; Mo(s) -0.95 0.98 0.12; Mo(s) -2.77 -1.64 0.07; Mo(s) -3.70 1.04 0.01"}, "run_times": ["a search for a fragment's poses with the learned potential PET-MAD (77 atoms): 170 s on 16 vCPUs (AMD EPYC).", "relaxations with a learned potential, and not DFT (77 atoms): 15 s on one shared H100.", "rev-vdW-DF2 relaxation of a slab, 6 runs (64 to 77 atoms): 29 to 244 s each on 16 vCPUs (AMD EPYC).", "rev-vdW-DF2 single point on a slab, with a search for lower electronic states, 4 runs (64 to 77 atoms): 20 to 288 s each on 16 vCPUs (AMD EPYC).", "r²SCAN+rVV10 single point on a slab, with a search for lower electronic states, 2 runs (64 to 77 atoms): 130 to 166 s each on 16 vCPUs (AMD EPYC).", "optB88-vdW single point on a slab, with a search for lower electronic states, 2 runs (64 to 77 atoms): 41 to 52 s each on 16 vCPUs (AMD EPYC).", "RPBE single point on a slab, with a search for lower electronic states, 2 runs (64 to 77 atoms): 45 to 51 s each on 16 vCPUs (AMD EPYC).", "rev-vdW-DF2 force constants of an adsorbate by finite differences in the DFT code, 3 runs (77 atoms): 344 to 497 s each on 16 vCPUs (AMD EPYC)."]}